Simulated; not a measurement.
{"formula": "CsKMoBr6", "space_group": "P312", "property": "orbital make-up of the electronic states", "method": {"name": "r²SCAN+U+rVV10 (U = 2.7 eV on Mo), with Löwdin's projections of the states", "program": "our DFT code", "known_error": "In our tests on eleven compounds of Cr to Ni, VASP's U, which acts on other orbitals than our DFT code's, gave the d states 1 to 9 points more of the valence edge, in one made the lowest empty state another band's, and moved the d states' centre up by up to 0.4 eV and the anion's p down by up to 0.6 in the five where those were compared, while another choice of orbitals often changes a share by 10 to 60% of itself."}, "notes": ["Our DFT code projects the states on free atoms' orbitals, made orthogonal by Löwdin's method, and our own script averages over energy, so counts and shares are approximate.", "A shell's centre is the mean energy of the middle 80% of its filled states, over all its element's atoms, and its marks are the means around their 10% and 90% points. Its count includes its share of the bonds, so a formally empty shell has one too.", "Energies are from the valence-band top, and states are counted down to −17 eV. A shell may have gaps between its marks, so its centre is a mean and needn't be a level. Weight in a distant band can pull a mark far out, and the centre too.", "The U lowers the filled states of the shell that it acts on and raises the empty ones, so these figures depend on its size.", "The shares of the highest filled and the lowest empty state are means over any states that are degenerate with them. Those within 0.3 eV can differ, since a flatter band nearby can outweigh that state.", "The rest of the states lies in shells that aren't named, such as most elements' outer s, or in no orbital, as between the atoms. Most metals' empty p shells aren't projected on, so their neighbours' counts and shares take in part of that weight.", "The empty d shell of Cs isn't projected on, so the other atoms' shares take in part of that weight.", "These states are calculated without spin–orbit coupling, which would split Br 4p and Cs 5p.", "The remaining notes are on the crystal's structure and ground state.", "r²SCAN+U+rVV10 can choose the wrong magnetic order, or give one to a crystal that really has none."], "caution": "The crystal's structure or ground state is in some doubt; see the notes after the results.", "structure": {"cell": {"a": 7.86, "c": 6.81}, "sites": [["Cs", "1a", 0, 0, 0], ["K", "1d", "1/3", "2/3", 0.5], ["Mo", "1f", "2/3", "1/3", 0.5], ["Br", "6l", 0.4061, 0.0647, 0.7192]], "relaxed_in": "r²SCAN+U+rVV10 (U = 2.7 eV on Mo)", "starting_structure": "a calculated one from the Alexandria database"}, "values": {"filled_shells": {"Cs 5p": {"electrons_per_atom": 6.0, "centre_eV": -6.7, "lower_mark_eV": -6.7, "upper_mark_eV": -6.6}, "K 3p": {"electrons_per_atom": 6.0, "centre_eV": -11.92, "lower_mark_eV": -12.0, "upper_mark_eV": -11.9}, "Mo 4d": {"electrons_per_atom": 4.5, "centre_eV": -2.82, "lower_mark_eV": null, "upper_mark_eV": -0.4}, "Br 4p": {"electrons_per_atom": 5.5, "centre_eV": -1.3, "lower_mark_eV": -3.0, "upper_mark_eV": -0.2}}, "shares_within_0.3_eV_of_the_valence_band_top_percent": {"Br 4p": 89, "Mo 4d": 9, "the rest": 1}, "shares_within_0.3_eV_of_the_conduction_band_bottom_percent": {"Mo 4d": 65, "Br 4p": 33, "the rest": 2}, "shares_of_the_highest_filled_state_percent": {"Br 4p": 74, "Mo 4d": 25, "the rest": 1}, "shares_of_the_lowest_empty_state_percent": {"Mo 4d": 67, "Br 4p": 29, "the rest": 4}}, "ground_state": {"method": "r²SCAN+U+rVV10", "program": "our DFT code", "energy_above_hull_meV_per_atom": 123, "magnetic_order": "antiferromagnetic", "kind_of_order_is_decided_in_this_method": false}, "notes_on_the_results": {"notes": ["Part of Mo 4d lies far down, among the s bands, which pull its lower mark down to −5.9 eV, so that isn't given as a value.", "The highest energy at which Cs 5p holds most of the states is −6.62 eV, and the next band begins 2.95 eV above that. The highest energy at which K 3p holds most of the states is −11.87 eV, and the next band begins 5.10 eV above that.", "The remaining notes are on the crystal's structure and ground state.", "The magnetic order is undecided, since the lowest states are too close to rank with confidence.", "The gap depends on the order: in r²SCAN+U+rVV10 and on the same k-points, another state, with a net moment of 2.0 μB per formula unit, has a gap that is 0.20 eV narrower.", "The electrons with a U may settle in several states, and this is the lowest that a search found in this cell.", "The gap in r²SCAN+U+rVV10 may be too narrow, but a U on Mo or W can also open a gap in a crystal that is really a metal."]}, "run_times": {"this_property": ["Our DFT code, r²SCAN+U+rVV10 single point with density of states (18 atoms, 48 k-points, 256-point k-mesh for the density of states, spin-polarised): 37 s on 16 vCPUs (AMD EPYC)."]}}